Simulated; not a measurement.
{"formula": "Pr2O2(CN2)", "space_group": "P-3m1", "property": "large polarons", "method": {"name": "r²SCAN, by Fröhlich's model and Feynman's solution of it, from the band masses, the Born charges and the vibrations at Γ", "program": "our DFT code", "known_error": "In our tests on six simple semiconductors and halides, the electrons' coupling lay within 20% of the value that follows from measurements in five (listed by Devreese, arXiv:cond-mat/0004497) and was half of it in CuCl (whose measured phonon we took from memory), and holes, edges of d or f bands and compounds of Pb, Bi or Po weren't tested; none of those tests used our PAW files with 4f in the core."}, "notes": ["With 4f held in the core, the band edges are those of the other electrons, and the real crystal may have a 4f level between them.", "Masses are in electron masses, at the polar phonons' energy from each band edge, and α is the Fröhlich coupling. The model leaves out short-range forces, which can trap a carrier whatever its α.", "Here k is in the reciprocal vectors of the cell that is given.", "The remaining notes are on the crystal's structure and ground state.", "Pr is calculated as trivalent, with its 4f electrons held in the core, so their moment and levels are left out. Its PAW file is pslibrary's, regenerated with an added f projector that was set by agreement with VASP.", "Pr's filled 4f level can really lie above the anions' bands, and narrow the gap greatly.", "The gap in r²SCAN is usually too narrow, unless a real 4f level lies inside it."], "structure": {"cell": {"a": 3.949, "c": 8.386}, "sites": [["Pr", "2d", "1/3", "2/3", 0.3184], ["C", "1a", 0, 0, 0], ["O", "2d", "1/3", "2/3", 0.6037], ["N", "2c", 0, 0, 0.1465]], "relaxed_in": "r²SCAN", "starting_structure": "a calculated one from the Materials Project"}, "values": {"electron_frohlich_coupling": null, "electron_polaron_binding_meV": null, "electron_polaron_mass_m_e": null, "hole_frohlich_coupling": 5.4, "hole_polaron_binding_meV": 351, "hole_polaron_mass_m_e": 22, "mean_longitudinal_polar_phonon_meV": 60}, "ground_state": {"method": "r²SCAN", "program": "our DFT code", "energy_above_hull_meV_per_atom": 0, "magnetic_order_without_4f_moments": "none"}, "notes_on_the_results": {"notes": ["ε∞ is 3.93 and ε₀ is 11.2, and 1/ε∞ − 1/ε₀, as a mean over directions, is 0.167. The longitudinal polar modes that screen most lie between 31 and 67 meV.", "Electrons, at Γ: the conductivity mass is 0.85, and α uses ⟨√m⟩² = 0.87. Summed over the polar modes, α is 2.39, and with a mean phonon of 60 meV the length √(ħ/2mω) is 8.5 Å. The polaron is bound by 149 meV, and its mass is 1.4. None of these numbers for the electrons counts as a value, since in r²SCAN another valley at K, or a flat stretch of the band, lies within 0.05 eV of their edge, and the model leaves that out.", "Holes, at a point near k = (0.02, 0.02, 0.07): the conductivity mass is 4.4, and α uses ⟨√m⟩² = 4.3, over 2 bands. Summed over the polar modes, α is 5.40, and with a mean phonon of 60 meV the length √(ħ/2mω) is 3.8 Å. The polaron is bound by 351 meV, and its mass is 22. The bands' mixing, which is left out, would make the polaron heavier. By direction and band, the masses run from about 1.7 to 7.6 or more, so one mass stands for them only roughly. So heavy a carrier, with so short a length, may really be a small polaron, which this model doesn't describe."]}, "run_times": {"this_property": ["Our DFT code, r²SCAN DFPT Γ-point phonons, permittivity and Born charges with their ground state (7 atoms, 108 k-points, 144-point k-mesh for the field's response in a reduced basis, 400-point k-mesh for the sum of the electric susceptibility): 45 s on 16 vCPUs (Intel Xeon).", "Our DFT code, r²SCAN single point with band energies, 4 runs (7 atoms, 108 k-points): from 5 s (bands at 5 k-points) to 8 s (bands at 56 k-points) on 4 vCPUs (AMD EPYC), summing to 24 s.", "Our DFT code, r²SCAN single point with band energies (7 atoms, 108 k-points, bands at 393 k-points): 6 s on 16 vCPUs (AMD EPYC).", "Together these used 15 vCPU-minutes."]}}